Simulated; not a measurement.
{"formula": "Ca2Pt3Au4", "space_group": "Fmmm", "property": "band gap", "method": {"name": "HSE06, without phonons or spin–orbit coupling", "program": "dft", "known_error": "In our tests HSE06 closed several narrow gaps, of up to 0.3 eV, and an optical one of 0.75 eV. A zero can also be false where the real crystal has a lower symmetry."}, "values": {"band_gap_eV": 0.0, "band_gap_with_spin_orbit_eV": null}, "structure": {"cell": {"a": 5.346, "b": 9.275, "c": 13.762}, "sites": [["Ca", "8i", 0, 0, 0.3731], ["Pt", "4a", 0, 0, 0], ["Pt", "8e", 0.25, 0.25, 0], ["Au", "16m", 0, 0.1593, 0.1731]], "relaxed_in": "r²SCAN", "starting_structure": "a calculated one from the Alexandria database"}, "ground_state": {"method": "r²SCAN", "program": "dft", "energy_above_hull_meV_per_atom": 2, "band_gap_eV": 0.0, "band_gap_with_spin_orbit_eV": 0.0, "magnetic_order": "none"}, "notes_on_the_results": {"notes": ["HSE06 with spin–orbit coupling wasn't run, since so plain a metal would have no gap with it either."]}, "run_times": {"this_property": ["HSE06 single point with band energies (9 atoms, 5×5×5 k-mesh, bands at 8 k-points): 33 s on 16 vCPUs (AMD EPYC)."]}}